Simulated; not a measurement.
{"material": "amorphous Hf₇₂W₂₈ oxide", "family": "optical oxide films and glasses", "design": {"base": "Hf", "second": "W", "second_percent": 28, "third": null, "third_percent": 0, "fourth": null, "fourth_percent": 0}, "nominal_atomic_percent": {"Hf": 21.95, "O": 69.51, "W": 8.54}, "method": "One cell of this glass, which learned potentials quenched from the melt and DFT then relaxed. One cell's values scatter about the glass's. Springs kept the hot anions from pairing. So fast a quench leaves more disorder than a real glass has, and the composition may really crystallise or unmix. VASP then calculated the cells in r²SCAN+rVV10 at one k-point, without spin. A cell counts as relaxed if no force is over 0.15 eV/Å. A learned potential proposes how the ions follow a strain or a field, and directions in which it slides are pinned. That can leave one cell's modulus a fifth too high. The moduli are Voigt's averages, an upper bound. Neighbours are counted within 1.32 times the cation's usual distance to its three nearest anions, and their means are over the cations. The mean bond length averages each kind of bond's median. The formation energy is from the elements' crystals and molecules, whose runs had their own cutoff and k-meshes, with no correction. The electrons' responses are plain r²SCAN's. The spectrum is of independent electrons on a finer mesh, with the empty bands raised by HSE06's shift. Tauc's line is fitted where α is 30,000 to 200,000 per cm, and no gap is given where it ends well below the cells' lowest transitions. The index is at 633 nm, from ε∞ in a finite field, with that spectrum's dispersion.", "check_against_measurements": {"summary": "Against measurements on dense films and bulk glasses of oxides and oxynitrides, this method's mean error, and its root-mean-square error in a change, were: density 1% low and 5% (45 cases); Young's modulus 18% low and 21% (29 cases); index 1% high and 3% (34 cases); dielectric constant κ 3% low and 37% (76 cases); Tauc gap 13% low and 23% (31 cases, and 1 with no value). Over amorphous materials of all sorts, they were 1% high and 2% for 50 bond lengths, and 1% high and 13% for 53 coordination numbers. No formation energy or thermal conductivity was compared.", "properties": {"density": {"bar": "met", "least_change_taken_as_resolved": "12%"}, "Young's modulus": {"bar": "missed, with an error in a change of 21% (23% among films), against a bar of 11% and 64% for predicting no change", "least_change_taken_as_resolved": "26%"}, "refractive index": {"bar": "missed, with an error in a change of 4.1% among films, against a bar of 3.5% and 19% for predicting no change", "least_change_taken_as_resolved": "7%"}, "dielectric constant κ": {"bar": "missed, with an error in a change of 37% (45% among films), against a bar of 15% and 90% for predicting no change", "least_change_taken_as_resolved": "57%"}, "Tauc gap": {"bar": "missed, with an error in a change of 23%, against a bar of 9% and 39% for predicting no change", "least_change_taken_as_resolved": "26%"}, "mean bond length": {"bar": "missed, with an error in a change of 2.7% among films, against a bar of 2% and 22% for predicting no change", "least_change_taken_as_resolved": "4%"}, "mean coordination number": {"bar": "missed, with an error in a change of 13% (15% among films), against a bar of 10% and 69% for predicting no change", "least_change_taken_as_resolved": "17%"}}}, "atoms_in_the_cell": {"Hf": 22, "O": 68, "W": 8}, "density_g_per_cm3": 7.838, "youngs_modulus_gpa": 96.973, "mean_coordination": 6.0, "mean_bond_length_angstrom": 2.037, "formation_energy_ev_per_atom": -3.228, "static_dielectric_constant": 14.595, "refractive_index": 1.999, "tauc_gap_ev": 4.248, "bulk_modulus_gpa": 79.2, "shear_modulus_gpa": 37.415, "electronic_dielectric_constant": 3.848, "hse06_gap_between_levels_at_gamma_ev": 4.124, "failures": [], "structure_from_the_learned_potential": {"cubic_cell_side_angstrom": 11.168, "positions_angstrom": {"Hf": [[5.227, 9.513, 6.222], [3.258, 7.327, 7.504], [4.619, 9.132, 10.033], [7.943, 10.301, 8.13], [10.273, 9.732, 10.374], [9.37, 9.731, 2.384], [5.172, 1.457, 9.586], [6.629, 3.492, 0.6], [9.257, 6.053, 5.637], [8.188, 7.109, 0.926], [0.997, 8.455, 5.528], [10.318, 1.752, 0.931], [4.932, 3.971, 8.175], [1.905, 9.213, 1.933], [3.206, 4.985, 1.653], [1.258, 2.972, 3.204], [0.075, 6.559, 2.575], [9.655, 4.657, 10.836], [10.479, 6.996, 8.472], [1.873, 7.229, 10.449], [7.279, 10.889, 0.278], [1.655, 3.699, 9.898]], "O": [[4.505, 9.03, 8.026], [6.17, 3.396, 9.776], [5.298, 2.089, 7.748], [2.833, 8.819, 6.18], [0.437, 1.416, 2.359], [2.415, 5.291, 10.937], [11.064, 5.22, 9.476], [4.479, 5.66, 3.593], [0.844, 8.215, 3.566], [7.248, 10.038, 2.362], [8.913, 0.384, 1.431], [11.085, 9.485, 1.315], [10.886, 5.227, 6.794], [8.597, 4.063, 5.289], [7.219, 3.186, 2.779], [4.905, 7.152, 6.111], [2.208, 11.104, 1.068], [2.717, 9.038, 11.019], [1.735, 7.202, 1.362], [5.716, 8.905, 4.305], [8.628, 6.203, 7.623], [7.675, 5.201, 0.535], [10.422, 5.821, 4.165], [8.742, 6.572, 9.97], [11.164, 1.739, 5.132], [8.735, 2.913, 0.159], [10.048, 3.281, 2.868], [9.852, 10.252, 4.237], [6.409, 7.461, 1.964], [1.866, 6.525, 5.897], [0.104, 3.384, 0.059], [6.246, 10.734, 9.454], [5.481, 4.425, 5.999], [2.597, 3.175, 1.712], [1.395, 7.221, 8.342], [4.817, 11.147, 2.899], [9.184, 7.743, 2.592], [8.675, 11.056, 9.894], [7.04, 8.36, 7.596], [6.034, 5.78, 8.399], [9.276, 0.31, 7.047], [5.539, 9.743, 0.621], [6.191, 1.422, 0.273], [1.373, 3.552, 7.926], [3.274, 5.175, 7.469], [8.616, 1.326, 4.525], [0.99, 10.067, 9.341], [3.73, 7.283, 9.548], [11.096, 0.392, 10.902], [7.281, 6.309, 4.787], [10.454, 7.675, 6.36], [6.683, 10.664, 6.632], [3.675, 3.168, 9.529], [1.622, 3.831, 5.16], [3.873, 8.643, 2.34], [1.764, 1.674, 9.901], [11.091, 7.83, 10.303], [8.61, 9.054, 0.358], [9.398, 8.882, 8.644], [10.058, 5.96, 1.062], [6.478, 7.839, 10.187], [1.357, 5.021, 2.775], [2.178, 10.363, 3.713], [3.718, 11.135, 9.829], [2.934, 1.995, 4.006], [4.158, 11.157, 5.65], [0.456, 10.366, 6.135], [5.002, 4.435, 1.133]], "W": [[5.651, 9.002, 2.482], [8.602, 2.966, 3.876], [1.475, 4.798, 6.585], [3.52, 0.328, 4.027], [5.541, 5.872, 5.005], [7.263, 6.989, 8.752], [1.898, 0.003, 10.453], [10.3, 0.275, 5.558]]}}, "structure_relaxed_by_dft": {"cubic_cell_side_angstrom": 11.117, "positions_angstrom": {"Hf": [[5.215, 9.461, 6.206], [3.257, 7.299, 7.482], [4.598, 9.103, 10.002], [7.891, 10.281, 8.09], [10.216, 9.68, 10.333], [9.327, 9.683, 2.408], [5.13, 1.475, 9.552], [6.592, 3.471, 0.614], [9.204, 6.06, 5.57], [8.162, 7.067, 0.912], [1.024, 8.448, 5.497], [10.268, 1.746, 0.947], [4.931, 3.957, 8.119], [1.893, 9.18, 1.94], [3.177, 4.992, 1.646], [1.266, 2.954, 3.187], [0.069, 6.532, 2.55], [9.591, 4.621, 10.759], [10.428, 6.959, 8.41], [1.851, 7.19, 10.398], [7.245, 10.838, 0.292], [1.644, 3.675, 9.849]], "O": [[4.489, 8.99, 8.003], [6.147, 3.41, 9.735], [5.329, 2.078, 7.71], [2.867, 8.801, 6.138], [0.431, 1.386, 2.38], [2.412, 5.263, 10.862], [11.04, 5.191, 9.427], [4.408, 5.643, 3.545], [0.84, 8.178, 3.543], [7.227, 9.978, 2.379], [8.876, 0.369, 1.443], [11.026, 9.408, 1.303], [10.823, 5.235, 6.774], [8.573, 4.053, 5.274], [7.153, 3.154, 2.784], [4.876, 7.103, 6.079], [2.204, 11.066, 1.081], [2.67, 9.016, 10.976], [1.746, 7.152, 1.357], [5.699, 8.828, 4.303], [8.583, 6.174, 7.557], [7.636, 5.176, 0.521], [10.392, 5.759, 4.135], [8.705, 6.527, 9.902], [0.026, 1.764, 5.127], [8.676, 2.884, 0.172], [9.986, 3.256, 2.837], [9.86, 10.178, 4.254], [6.385, 7.415, 1.95], [1.871, 6.524, 5.882], [0.092, 3.357, 0.054], [6.214, 10.655, 9.434], [5.43, 4.382, 5.939], [2.589, 3.155, 1.678], [1.386, 7.212, 8.298], [4.807, 11.061, 2.883], [9.144, 7.688, 2.6], [8.64, 11.026, 9.86], [6.983, 8.342, 7.491], [5.995, 5.784, 8.322], [9.259, 0.336, 7.053], [5.497, 9.699, 0.642], [6.152, 1.418, 0.283], [1.37, 3.511, 7.871], [3.254, 5.159, 7.463], [8.605, 1.286, 4.519], [0.971, 9.997, 9.288], [3.718, 7.255, 9.531], [11.052, 0.371, 10.878], [7.237, 6.277, 4.717], [10.408, 7.665, 6.304], [6.65, 10.667, 6.594], [3.667, 3.123, 9.468], [1.614, 3.848, 5.115], [3.84, 8.575, 2.349], [1.751, 1.659, 9.855], [11.014, 7.783, 10.249], [8.561, 9.015, 0.37], [9.293, 8.814, 8.604], [10.016, 5.927, 1.033], [6.462, 7.817, 10.127], [1.337, 4.989, 2.741], [2.163, 10.318, 3.73], [3.703, 11.076, 9.785], [2.954, 2.012, 3.986], [4.148, 0.007, 5.652], [0.494, 10.345, 6.151], [4.972, 4.432, 1.121]], "W": [[5.619, 8.956, 2.48], [8.553, 2.937, 3.872], [1.459, 4.789, 6.563], [3.519, 0.335, 4.023], [5.495, 5.839, 4.95], [7.239, 6.989, 8.678], [1.882, 11.104, 10.409], [10.282, 0.294, 5.56]]}}, "run_times": ["melt and quench on the learned potential PET-MAD-S 1.6 (with VASP's single points, to correct its pressure), 6 runs (98 to 102 atoms): 6,976 to 23,292 s each on 4 vCPUs (AMD EPYC).", "r²SCAN+rVV10 relaxation in VASP, 6 runs (98 to 102 atoms): 517 to 1,484 s each on 16 vCPUs (AMD EPYC).", "r²SCAN response to a field in VASP, 4 runs (98 to 102 atoms): 2,393 to 4,867 s each on 16 vCPUs (AMD EPYC, Intel Xeon).", "r²SCAN response to a field in VASP (again, by damped steps, as the Born charges had missed their sum rule) (102 atoms): 4,271 s on 16 vCPUs (AMD EPYC).", "r²SCAN+rVV10 force constants in VASP, 4 runs (98 to 102 atoms): 659 to 1,352 s each on 16 vCPUs (AMD EPYC, Intel Xeon).", "r²SCAN+rVV10 elastic constants in VASP, 6 runs (98 to 102 atoms): 1,115 to 2,015 s each on 16 vCPUs (AMD EPYC, Intel Xeon).", "HSE06 levels in VASP, 4 runs (98 to 102 atoms): 232 to 283 s each on 16 vCPUs (AMD EPYC).", "r²SCAN optical spectrum in VASP, 4 runs (98 to 102 atoms): 657 to 1,189 s each on 16 vCPUs (AMD EPYC)."]}